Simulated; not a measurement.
{"formula": "CaCu2SiS4", "space_group": "I-42m", "property": "relaxed structure and formation energy", "method": {"name": "r²SCAN", "program": "dft", "known_error": "On compounds other than oxides and halides in our tests, it missed measured formation enthalpies by 0.06 eV per atom and volumes by 1.6% on average. Its competing phases and elements may have used any of our builds. Put on one zero, their energies agreed within 0.13 meV per atom in nine of ten, but about one magnetic run in fifty ended in another state."}, "notes": ["A learned potential took the relaxation's first steps, and DFT finished it. No distortion of lower symmetry was looked for, except any that an order of spins or orbitals brings, so the crystal may be unstable against one.", "The hull is built from a list of measured and predicted phases of these elements, in the same method. Most of those were relaxed by a learned potential and then loosely by DFT, which in a few left the potential's cell as it was.", "In our tests the cohesive energies of 22 transition metals missed by 0.4 eV per atom on average, and a compound carries its elements' errors in proportion.", "The formation energy is relative to fcc Ca, fcc Cu, diamond Si and orthorhombic S₈.", "Our list of phases has no other structure of this formula, so none was compared.", "r²SCAN puts Cu's and Ag's filled d levels too high, so such a compound's gap is typically 0.6 to 1.1 eV too narrow, and can close."], "values": {"formation_energy_eV_per_atom": -1.001, "energy_above_hull_meV_per_atom": 42, "cohesive_energy_eV_per_atom": 4.3, "band_gap_eV": 2.11, "gap_is_direct": false, "least_direct_gap_eV": 2.3, "density_g_per_cm3": 3.43, "volume_Å3_per_atom": 19.58, "magnetic_order": "none", "dimensions_of_bonding": 3, "is_polar": false, "nearest_neighbours_Å": {"Si–S": 2.13, "Cu–S": 2.34, "Ca–S": 2.74}, "neighbours": {"Ca": "4 S at 2.74 Å [CaS₄ tetrahedron, angles 102 to 125°; 4 more S at 3.70 Å]", "Cu": "4 S at 2.34 Å [CuS₄, with angles of 101 and 129°]", "Si": "4 S at 2.13 Å [SiS₄ tetrahedron]", "S": "1 Si at 2.13 Å, 2 Cu at 2.34 Å and 1 Ca at 2.74 Å"}, "shortest_distances_of_other_pairs_Å": {"Ca–Cu": 3.71, "Cu–Si": 3.71}, "lowest_mixture_of_other_formulas": [{"formula": "Cu3SiS4", "space_group": "I-42m", "share_of_atoms": 0.5, "formation_energy_eV_per_atom": -0.536, "structure_is_from": "Alexandria"}, {"formula": "Ca2SiS4", "space_group": "Pnma", "share_of_atoms": 0.438, "formation_energy_eV_per_atom": -1.772, "structure_is_from": "the Materials Project"}, {"formula": "Cu", "share_of_atoms": 0.062}], "energy_above_that_mixture_meV_per_atom": 42}, "structure": {"cell": {"a": 5.876, "c": 9.074}, "sites": [["Ca", "2a", 0, 0, 0], ["Cu", "4d", 0, 0.5, 0.25], ["Si", "2b", 0, 0, 0.5], ["S", "8i", 0.2064, 0.2064, 0.3614]], "relaxed_in": "r²SCAN", "before_relaxation": {"source": "a calculated one from the Alexandria database", "space_group": "I-42m", "cell": {"a": 5.861, "c": 9.334}, "sites": [["Ca", "2a", 0, 0, 0], ["Cu", "4d", 0, 0.5, 0.25], ["Si", "2b", 0, 0, 0.5], ["S", "8i", 0.2073, 0.2073, 0.3628]]}}, "notes_on_the_results": {"notes": ["Through its 4 S, Ca shares corners with 8 Cu and 4 Si. Through its 4 S, Cu shares corners with 4 Ca, 4 Cu (Cu–S–Cu 125°) and 4 Si. Through its 4 S, Si shares corners with 4 Ca and 8 Cu.", "No moments survive from a start with parallel spins.", "The band gap is indirect, from the zone-boundary point k = (0.5, 0.5, 0) to the zone-boundary point k = (0, 0, 1). The least direct gap lies at Γ. Here k is in the reciprocal axes of the conventional cell."]}, "run_times": {"relaxation_and_ground_state": ["The learned potential PET-MAD, first guess at the structure, which DFT may not use (8 atoms): 14 s on 4 vCPUs (AMD EPYC).", "r²SCAN single point, 2 runs (8 atoms): 11 s (245 k-points) and 13 s (75 k-points, spin-polarised) on 4 vCPUs (AMD EPYC).", "r²SCAN relaxation (8 atoms, 75 k-points, 6 steps): 12 s on 4 vCPUs (AMD EPYC).", "r²SCAN single point with band energies, 3 runs (8 atoms, 75 k-points): from 7 s (bands at 6 k-points) to 14 s (bands at 60 k-points) on 4 vCPUs (AMD EPYC), summing to 33 s.", "Together these used 5.5 vCPU-minutes."]}}